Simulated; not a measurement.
{"subject": "A step of wet etching: the Al–O bond of AlCl₂(H₂O)–OAl(OH)₂(H₂O), attacked in water by F⁻, with 3 further water molecules", "context": "The cluster is a free molecule that stands for one site of Al₂O₃, with no lattice to hold it. A metal starts with at most four neighbours here, fewer than it has in many solids, and so may react far more easily than its film. Its levels include its uptake of water, which is taken to be fast, so they aren't like for like with a nonmetal's. It can take up only the case's own few waters, which it shares with any second metal, so it may still have too few. The etchant is met in ammonium fluoride and buffered HF. Clusters and etchants are crossed systematically, so this needn't be a workable etch, and one step's rate isn't a film's etch rate.", "cluster_smiles": "[OH][Al]([OH])(<-[OH2])[O:2][Al:1](<-[OH2])([Cl])[Cl]", "etchant_smiles": "[F-:3]", "numbered_atoms": "1 is the centre, 2 leaves it, and 3 or an atom like it attacks. Protons on N, O, S and halogens are free to move, so the names are of the starting forms.", "total_charge": -1, "method": {"search": "A learned potential (OrbMol-v2), with a correction for the solvent that we fitted to DFT, searched at random for the complexes, intermediates and saddles, with protons passing directly or by way of the other molecules. It kept only paths on which the named etchant breaks the named bond, though a water may bind the centre too, and which leave the cluster's other bonds whole. So an attack by another of the molecules, on another bond or on a capping group may be faster. It also left out structures with a further bridge to a metal, which can be much lower. Most of that search ran on a quicker network that we taught to copy the potential, which then refined the lowest. A second search tried more of the waters on each metal, and other ways of sharing them and their protons, at the minima and saddles of the likelier paths, and a third did so again at those that then seemed to decide the barrier. DFT converged those that seemed clearly lower, and ωB97M-V chose among them. B3LYP-D4 binds each of a metal's ligands about 10 kJ/mol more weakly than ωB97M-V. That, and its liking for H₃O⁺, were then allowed for in choosing those forms, the paths and the side wells. All structures are closed shells, so no path by way of radicals, or of the solid's own electrons and holes, was searched.", "structures_and_vibrations": "B3LYP-D4 in PySCF, in a C-PCM continuum of water with SMD's radii (but at least 2 Å for metals), then converged the lowest candidates, followed each saddle downhill to both its ends by relaxations in short steps, and gave the vibrations, by differences of its forces. Its basis is def2-SVP on H to F, and def2-TZVP on heavier atoms without the main groups' f functions, with diffuse functions on N, chalcogens and halogens. Every structure, vibration and energy here is from DFT or beyond. ", "energies": "Final energies are single points by PySCF, in the def2-TZVPD basis with density fitting, in SMD's continuum of water at 25 °C, with SMD18's radii for Br and I and at least 2 Å for each metal. Elements past Kr have def2's scalar-relativistic core potentials, and there is no other relativity, no spin–orbit coupling and no counterpoise correction. The second continuum is C-PCM, with 1.2 times the van der Waals radii (1.32 Å for H, and at least 2.4 Å for metals) and no surface tensions. The values in a vacuum are on the same structures. There most ions with two or more negative charges don't bind their last electrons, which only the basis holds in. CCSD(T) is a composite estimate of its basis limit in a vacuum, with ωB97M-V's solvation energy added: Hartree–Fock in quadruple zeta, MP2's correlation extrapolated from triple and quadruple zeta (both by PySCF), and Psi4's DLPNO-CCSD(T) less its local MP2 in triple zeta, with its normal cut-offs, but for a tight one on pairs and looser ones on triples. The bases are jun-cc-pV(n+d)Z for H, B to F and Al to Cl, cc-pwCVnZ for the d block, and aug-cc-pwCVnZ less its highest diffuse shell for the heavier p block, with core potentials from Cu on. The d block's outer cores and the heavier p block's d shells are correlated, and other cores are frozen. On 14 small reactions of ours, the local approximation was 0.014 eV (0.6% of their mean size) from canonical CCSD(T) on average, and at most 0.04 eV (3%), and bound every complex a little too weakly.", "charges_and_bond_orders": "Charges, Wiberg's bond orders (both in intrinsic atomic orbitals) and frontier levels are ωB97M-V's in SMD. Atoms are numbered by their lines in that point's own structure, and angles are in degrees.", "free_energies": "A free energy adds to each method's energy the zero-point and thermal terms of a rigid rotor and harmonic oscillator, with Grimme's free-rotor entropy for soft modes, at 1 mol/L. Each state is the lowest arrangement that was found for it, with no symmetry number or entropy of conformers, so values are for one bond. Changes of conformer and of hydrogen bonds, the moves of protons away from an intermediate's centre or within the reactants' and products' complexes, and a metal's uptake of water are all taken to be fast.", "barriers_and_rates": "The barrier is the largest rise in free energy along the path, from the separate reactants, their complex, or any intermediate that is reached before that rise's top. B3LYP-D4, with estimated thermal terms, judges which minima off the path are so reached. But where such a minimum seemed deep enough to raise the barrier, and its way in lay within about 30 kJ/mol of that top, ωB97M-V at 25 °C settles it for all methods. Every method's barrier is along the path that is lowest by ωB97M-V, which needn't be its own lowest. Rates are Eyring's, with no tunnelling or recrossing. The continuum is that of pure water at 25 °C at every temperature, which is a rough stand-in for a hot or concentrated bath, and its own entropy is counted in the energy. Bringing molecules together costs a gas's entropy here, so a barrier from the separate reactants probably grows too fast with temperature, by roughly 15 kJ/mol in 100 K, and these rates give no reliable activation energy."}, "known_errors": "These calculations missed their check against measurements, in every method. On 31 measured rates of molecules in water, ωB97M-V's barriers are 13 kJ/mol (17%) off on average, which is over a hundredfold in rate. It orders 49 of 53 clearly different pairs of molecules' rates rightly, but its differences are about as far off as the measured ones are large. Against 19 etch rates of Si, Ge and their compounds, each taken as one site's barrier, it's 27 kJ/mol (30%) off, and orders only 16 of 21 clear pairs rightly, so it doesn't predict selectivities. Its 22 activation energies are 30 kJ/mol (51%) too low on average. No molecule tested an oxidation, fluoride's attack on Si, or any bond of Si or Ge but Si–O, and nothing tested HfO₂, ZrO₂, a low-k film or any III–V compound but AlN. For metals, ωB97M-V's barriers are 15 kJ/mol (29%) too low on average for eight exchanges on dissolved Al and Ga. Against nine etch rates of metals' oxides they are 44 (54%) too low, and order only 8 of 14 clear pairs rightly. In our own tests, three new searches in place of the one, with an earlier and less thorough way of following them up, moved 102 barriers by 4 kJ/mol (6%) on average, 13 of them by over 10, and by at most 26. Converging and vibrating the structures again in a triple-zeta basis on every atom moved 21 smaller cases' barriers by 1.2 kJ/mol (1.4%) on average, and by at most 4. The forces leave out the grid's response. Adding it, on a finer grid, moved 34 structures' free energies by 0.3 kJ/mol on average (0.4% of a typical barrier), and by at most 3.", "separate_reactants": {"about": "The zero of every level is the cluster alone at 1 mol/L, and the etchant together with its waters at 1 mol/L, each in the continuum. The cluster's form has OH(Al) and OH(Al)(Al) in place of the named form's O(Al)(Al) and OH₂(Al), since none was found that is clearly lower by ωB97M-V. Its metal has taken up no more water there, so the other levels include any that it then binds.", "cluster": {"centre": "Al6", "centre's_charge": 1.28, "centre's_neighbours": [{"atoms": "Al6–O5", "group": "OH(Al), which leaves", "length_ang": 1.819, "bond_order": 0.43, "charge": -0.89, "hydrogen_bonds_accepted": 0}, {"atoms": "Al6–O7", "group": "OH", "length_ang": 1.75, "bond_order": 0.56, "charge": -0.91, "hydrogen_bonds_accepted": 1, "angle_from_the_leaving_atom": 100}, {"atoms": "Al6–Cl8", "group": "Cl", "length_ang": 2.155, "bond_order": 0.81, "charge": -0.46, "hydrogen_bonds_accepted": 0, "angle_from_the_leaving_atom": 110}, {"atoms": "Al6–Cl9", "group": "Cl", "length_ang": 2.153, "bond_order": 0.81, "charge": -0.46, "hydrogen_bonds_accepted": 0, "angle_from_the_leaving_atom": 108}], "highest_filled_eV": -10.762, "lowest_empty_eV": 0.358, "imaginary_modes_counted_as_real_per_cm": ["12i"]}, "etchant_with_its_waters": {"molecules": "F⁻ + 3 H₂O", "highest_filled_eV": -11.043, "imaginary_modes_counted_as_real_per_cm": ["44i"]}}, "mechanism": "binding first: the metal takes a new group, beside its waters or in place of one, and the bond breaks afterwards", "lowest_path_found": [{"point": "the reactants' complex", "molecules": "Al₂H₁₀O₇Cl₂ + F⁻ + H₂O", "free_energy_at_25_C_kJ_per_mol": {"ωB97M-V": -27.1, "PBE0-D3(BJ)": -20.7, "r²SCAN-D4": -33.7, "LC-ωPBE-D3(BJ)": -20.2, "ωB97M-V in C-PCM": -61.5}, "energy_without_thermal_terms_by_ωB97M-V_kJ_per_mol": -115.3, "centre": "Al6", "centre's_charge": 1.22, "centre's_neighbours": [{"atoms": "Al6–O5", "group": "OH(Al), which leaves", "length_ang": 1.884, "bond_order": 0.39, "charge": -0.92, "hydrogen_bonds_accepted": 0}, {"atoms": "Al6–O7", "group": "OH₂", "length_ang": 1.974, "bond_order": 0.34, "charge": -0.72, "hydrogen_bonds_accepted": 0, "angle_from_the_leaving_atom": 90}, {"atoms": "Al6–Cl8", "group": "Cl", "length_ang": 2.348, "bond_order": 0.59, "charge": -0.57, "hydrogen_bonds_accepted": 1, "angle_from_the_leaving_atom": 93}, {"atoms": "Al6–Cl9", "group": "Cl", "length_ang": 2.319, "bond_order": 0.62, "charge": -0.57, "hydrogen_bonds_accepted": 0, "angle_from_the_leaving_atom": 174}, {"atoms": "Al6–O12", "group": "OH₂", "length_ang": 1.9, "bond_order": 0.39, "charge": -0.76, "hydrogen_bonds_accepted": 0, "angle_from_the_leaving_atom": 90}, {"atoms": "Al6–O13", "group": "OH₂", "length_ang": 1.971, "bond_order": 0.33, "charge": -0.72, "hydrogen_bonds_accepted": 0, "angle_from_the_leaving_atom": 86}]}, {"point": "saddle 1", "what": "Between the two ends of its descents, Al6–F10 forms and H15 moves from F10 to O4.", "unstable_mode_per_cm": "114i", "that_mode_mostly_changes": ["Al6–F10"], "free_energy_at_25_C_kJ_per_mol": {"ωB97M-V": 3.1, "PBE0-D3(BJ)": 17.3, "r²SCAN-D4": -1.6, "LC-ωPBE-D3(BJ)": 15.5, "ωB97M-V in C-PCM": -30.2}, "energy_without_thermal_terms_by_ωB97M-V_kJ_per_mol": -82.2, "centre": "Al6", "centre's_charge": 1.21, "centre's_neighbours": [{"atoms": "Al6–O5", "group": "OH(Al), which leaves", "length_ang": 1.866, "bond_order": 0.42, "charge": -0.88, "hydrogen_bonds_accepted": 0}, {"atoms": "Al6–O7", "group": "OH", "length_ang": 1.799, "bond_order": 0.54, "charge": -0.95, "hydrogen_bonds_accepted": 1, "angle_from_the_leaving_atom": 158}, {"atoms": "Al6–Cl8", "group": "Cl", "length_ang": 2.277, "bond_order": 0.65, "charge": -0.56, "hydrogen_bonds_accepted": 0, "angle_from_the_leaving_atom": 98}, {"atoms": "Al6–Cl9", "group": "Cl", "length_ang": 2.363, "bond_order": 0.58, "charge": -0.59, "hydrogen_bonds_accepted": 0, "angle_from_the_leaving_atom": 87}, {"atoms": "Al6–F10", "group": "FH", "length_ang": 2.566, "bond_order": 0.13, "charge": -0.58, "hydrogen_bonds_accepted": 0, "angle_from_the_leaving_atom": 78}, {"atoms": "Al6–O13", "group": "OH₂", "length_ang": 1.918, "bond_order": 0.36, "charge": -0.75, "hydrogen_bonds_accepted": 0, "angle_from_the_leaving_atom": 88}], "other_changing_bonds": [{"atoms": "O4–H15", "length_ang": 1.274, "bond_order": 0.35}, {"atoms": "F10–H15", "length_ang": 1.082, "bond_order": 0.46}]}, {"point": "intermediate 1", "what": "an intermediate with the bond whole, and a new group other than water on the metal", "molecules": "Al₂H₈O₆Cl₂F⁻ + 2 H₂O", "free_energy_at_25_C_kJ_per_mol": {"ωB97M-V": -66.4, "PBE0-D3(BJ)": -54.9, "r²SCAN-D4": -68.6, "LC-ωPBE-D3(BJ)": -52.9, "ωB97M-V in C-PCM": -103.3}, "energy_without_thermal_terms_by_ωB97M-V_kJ_per_mol": -151.3, "centre": "Al6", "centre's_charge": 1.24, "centre's_neighbours": [{"atoms": "Al6–O5", "group": "OH(Al), which leaves", "length_ang": 1.93, "bond_order": 0.35, "charge": -0.89, "hydrogen_bonds_accepted": 0}, {"atoms": "Al6–O7", "group": "OH₂", "length_ang": 1.963, "bond_order": 0.34, "charge": -0.73, "hydrogen_bonds_accepted": 0, "angle_from_the_leaving_atom": 86}, {"atoms": "Al6–Cl8", "group": "Cl", "length_ang": 2.342, "bond_order": 0.6, "charge": -0.59, "hydrogen_bonds_accepted": 0, "angle_from_the_leaving_atom": 173}, {"atoms": "Al6–Cl9", "group": "Cl", "length_ang": 2.339, "bond_order": 0.6, "charge": -0.58, "hydrogen_bonds_accepted": 0, "angle_from_the_leaving_atom": 92}, {"atoms": "Al6–F10", "group": "F", "length_ang": 1.779, "bond_order": 0.44, "charge": -0.65, "hydrogen_bonds_accepted": 1, "angle_from_the_leaving_atom": 89}, {"atoms": "Al6–O13", "group": "OH₂", "length_ang": 1.963, "bond_order": 0.33, "charge": -0.73, "hydrogen_bonds_accepted": 0, "angle_from_the_leaving_atom": 88}]}, {"point": "saddle 2", "what": "Between the two ends of its descents, Al6–O5 breaks.", "unstable_mode_per_cm": "89i", "that_mode_mostly_changes": ["O5–Al6"], "free_energy_at_25_C_kJ_per_mol": {"ωB97M-V": -17.6, "PBE0-D3(BJ)": -15.7, "r²SCAN-D4": -23.6, "LC-ωPBE-D3(BJ)": -7.5, "ωB97M-V in C-PCM": -47.1}, "energy_without_thermal_terms_by_ωB97M-V_kJ_per_mol": -99.2, "centre": "Al6", "centre's_charge": 1.26, "centre's_neighbours": [{"atoms": "Al6–O5", "group": "OH(Al), which leaves", "length_ang": 2.723, "bond_order": 0.11, "charge": -0.9, "hydrogen_bonds_accepted": 1}, {"atoms": "Al6–O7", "group": "OH", "length_ang": 1.763, "bond_order": 0.55, "charge": -0.91, "hydrogen_bonds_accepted": 1, "angle_from_the_leaving_atom": 76}, {"atoms": "Al6–Cl8", "group": "Cl", "length_ang": 2.22, "bond_order": 0.72, "charge": -0.52, "hydrogen_bonds_accepted": 0, "angle_from_the_leaving_atom": 174}, {"atoms": "Al6–Cl9", "group": "Cl", "length_ang": 2.185, "bond_order": 0.74, "charge": -0.48, "hydrogen_bonds_accepted": 0, "angle_from_the_leaving_atom": 82}, {"atoms": "Al6–F10", "group": "F", "length_ang": 1.702, "bond_order": 0.53, "charge": -0.66, "hydrogen_bonds_accepted": 0, "angle_from_the_leaving_atom": 75}]}, {"point": "the products' complex", "molecules": "AlH₆O₃Cl₂F + AlH₄O₄⁻ + H₂O", "free_energy_at_25_C_kJ_per_mol": {"ωB97M-V": -48.6, "PBE0-D3(BJ)": -36.8, "r²SCAN-D4": -52.0, "LC-ωPBE-D3(BJ)": -35.0, "ωB97M-V in C-PCM": -84.0}, "energy_without_thermal_terms_by_ωB97M-V_kJ_per_mol": -139.8, "centre": "Al6", "centre's_charge": 1.24, "centre's_neighbours": [{"atoms": "Al6–O5", "group": "OH(Al), which leaves", "length_ang": 4.041, "bond_order": 0, "charge": -0.94, "hydrogen_bonds_accepted": 1}, {"atoms": "Al6–O7", "group": "OH₂", "length_ang": 1.947, "bond_order": 0.35, "charge": -0.74, "hydrogen_bonds_accepted": 0}, {"atoms": "Al6–Cl8", "group": "Cl", "length_ang": 2.339, "bond_order": 0.6, "charge": -0.59, "hydrogen_bonds_accepted": 0}, {"atoms": "Al6–Cl9", "group": "Cl", "length_ang": 2.358, "bond_order": 0.58, "charge": -0.6, "hydrogen_bonds_accepted": 0}, {"atoms": "Al6–F10", "group": "F", "length_ang": 1.756, "bond_order": 0.47, "charge": -0.7, "hydrogen_bonds_accepted": 0}, {"atoms": "Al6–O11", "group": "OH₂", "length_ang": 1.977, "bond_order": 0.33, "charge": -0.72, "hydrogen_bonds_accepted": 0}, {"atoms": "Al6–O13", "group": "OH₂", "length_ang": 1.95, "bond_order": 0.34, "charge": -0.73, "hydrogen_bonds_accepted": 0}]}], "barrier": {"at_25_C_kJ_per_mol": {"ωB97M-V": 48.8, "PBE0-D3(BJ)": 39.2, "r²SCAN-D4": 45.1, "LC-ωPBE-D3(BJ)": 45.4, "ωB97M-V in C-PCM": 56.3}, "range_over_the_methods_kJ_per_mol": 17.1, "that_range_as_percent_of_ωB97M-V's_barrier": 35, "by_ωB97M-V_it_runs": "from intermediate 1 to saddle 2", "its_parts_by_ωB97M-V_kJ_per_mol": {"energy_in_a_vacuum": 17.7, "the_continuum": 34.3, "zero_point_energy": -3.3, "thermal_enthalpy": -0.9, "minus_T_times_entropy": 1.0}, "the_same_rise_by_the_structures'_B3LYP-D4_kJ_per_mol": 37.1}, "rates": [{"celsius": 25, "barrier_by_ωB97M-V_kJ_per_mol": 48.8, "log10_of_the_rate_per_second_with_1_mol_per_L_of_etchant": {"ωB97M-V": 4.2, "PBE0-D3(BJ)": 5.9, "r²SCAN-D4": 4.9, "LC-ωPBE-D3(BJ)": 4.8, "ωB97M-V in C-PCM": 2.9}}, {"celsius": 80, "barrier_by_ωB97M-V_kJ_per_mol": 49.4, "log10_of_the_rate_per_second_with_1_mol_per_L_of_etchant": {"ωB97M-V": 5.6, "PBE0-D3(BJ)": 7.0, "r²SCAN-D4": 6.1, "LC-ωPBE-D3(BJ)": 6.1, "ωB97M-V in C-PCM": 4.5}}], "other_minima": [{"point": "intermediate 2", "what": "an intermediate with the bond whole, and a new group other than water on the metal", "molecules": "Al₂H₄O₄Cl₂F⁻ + 4 H₂O", "free_energy_at_25_C_kJ_per_mol": {"ωB97M-V": -39.4, "PBE0-D3(BJ)": -44.5, "r²SCAN-D4": -49.4, "LC-ωPBE-D3(BJ)": -30.3, "ωB97M-V in C-PCM": -65.4}, "energy_without_thermal_terms_by_ωB97M-V_kJ_per_mol": -124.5, "centre": "Al6", "centre's_charge": 1.26, "centre's_neighbours": [{"atoms": "Al6–O5", "group": "O(Al), which leaves", "length_ang": 1.7, "bond_order": 0.67, "charge": -1.14, "hydrogen_bonds_accepted": 0}, {"atoms": "Al6–Cl8", "group": "Cl", "length_ang": 2.202, "bond_order": 0.71, "charge": -0.49, "hydrogen_bonds_accepted": 1, "angle_from_the_leaving_atom": 112}, {"atoms": "Al6–Cl9", "group": "Cl", "length_ang": 2.18, "bond_order": 0.77, "charge": -0.49, "hydrogen_bonds_accepted": 0, "angle_from_the_leaving_atom": 112}, {"atoms": "Al6–F10", "group": "F", "length_ang": 1.724, "bond_order": 0.49, "charge": -0.64, "hydrogen_bonds_accepted": 1, "angle_from_the_leaving_atom": 113}], "imaginary_modes_counted_as_real_per_cm": ["18i"]}], "ways_into_side_wells": [{"from": "intermediate 1", "to": "intermediate 2", "point": "saddle 3", "what": "Between the two ends of its descents, H25 moves from O5 to O13.", "unstable_mode_per_cm": "446i", "that_mode_mostly_changes": ["O5–H25", "O13–H25"], "free_energy_at_25_C_kJ_per_mol": {"ωB97M-V": -34.7, "PBE0-D3(BJ)": -43.3, "r²SCAN-D4": -50.7, "LC-ωPBE-D3(BJ)": -29.6, "ωB97M-V in C-PCM": -59.4}, "energy_without_thermal_terms_by_ωB97M-V_kJ_per_mol": -108.3, "centre": "Al6", "centre's_charge": 1.27, "centre's_neighbours": [{"atoms": "Al6–O5", "group": "O(Al), which leaves", "length_ang": 1.739, "bond_order": 0.56, "charge": -1.04, "hydrogen_bonds_accepted": 1}, {"atoms": "Al6–Cl8", "group": "Cl", "length_ang": 2.167, "bond_order": 0.79, "charge": -0.48, "hydrogen_bonds_accepted": 0, "angle_from_the_leaving_atom": 111}, {"atoms": "Al6–Cl9", "group": "Cl", "length_ang": 2.178, "bond_order": 0.76, "charge": -0.47, "hydrogen_bonds_accepted": 1, "angle_from_the_leaving_atom": 111}, {"atoms": "Al6–F10", "group": "F", "length_ang": 1.715, "bond_order": 0.51, "charge": -0.64, "hydrogen_bonds_accepted": 1, "angle_from_the_leaving_atom": 111}], "other_changing_bonds": [{"atoms": "O5–H25", "length_ang": 1.276, "bond_order": 0.34}, {"atoms": "O13–H25", "length_ang": 1.155, "bond_order": 0.47}]}], "net_reaction": {"about": "That bond's reaction with the neutral reagent, between separate molecules in the continuum with no explicit water, each at 1 mol/L but for water, which is pure. The form of [OH][Al]([OH])(<-[OH2])[O][Al](<-[OH2])([Cl])[Cl] that is used has OH(Al) and OH(Al)(Al) in place of the named form's O(Al)(Al) and OH₂(Al), since none was found that is clearly lower by ωB97M-V. Against eight measured equilibria, ωB97M-V's net reactions are 28 kJ/mol (109%) too favourable for the four in which HF replaces a borate's OH, and 6 (47%) off on average for the rest. Against the NBS tables (Wagman et al., J. Phys. Chem. Ref. Data 11, Suppl. 2, 1982), ωB97M-V in SMD hydrates a lone HF 14 kJ/mol (43%) too weakly, and a water 4 kJ/mol (16%) too strongly, which by itself makes the side with HF too high.", "smiles": "F + [OH][Al]([OH])(<-[OH2])[O][Al](<-[OH2])([Cl])[Cl] >> [OH2]->[Al]([F])([Cl])[Cl] + [OH][Al]([OH])([OH])<-[OH2]", "free_energy_at_25_C_kJ_per_mol": {"ωB97M-V": -13.4, "PBE0-D3(BJ)": -5.7, "r²SCAN-D4": -10.2, "LC-ωPBE-D3(BJ)": -9.0, "CCSD(T)": -15.3, "ωB97M-V in C-PCM": -0.4}, "energy_without_thermal_terms_by_ωB97M-V_kJ_per_mol": 4.3}, "other_saddles_or_held_points": {"about": "These are the structures' own B3LYP-D4 energies, with no thermal terms, above the reactants' complex. None is on the paths above.", "list": [{"between": ["the reactants' complex", "intermediate 2"], "is_a_saddle": true, "energy_kJ_per_mol": 45.3, "changing_bonds_ang": ["Al–F 2.39"]}]}, "starts_in_the_search": 10905, "series": ["MCl₂(H₂O)–OM(OH)₂(H₂O), in which what changes is the element M", "AlCl₂(H₂O)–OAl(OH)₂(H₂O) with each etchant"], "structures_ang": {"the separate cluster": ["O -2.290 -1.259 1.326", "Al -0.716 -0.586 1.120", "O -0.046 -0.225 2.669", "O 0.404 -1.656 0.121", "O -0.722 0.831 -0.040", "Al 0.448 1.395 -1.314", "O 1.242 -0.122 -1.676", "Cl 1.769 2.876 -0.476", "Cl -0.681 2.215 -2.953", "H -2.800 -1.521 0.548", "H 0.825 0.193 2.715", "H 0.880 -1.161 -0.658", "H 1.033 -2.251 0.562", "H 2.134 -0.154 -2.049", "H -1.479 1.426 0.107"], "the reactants' complex": ["O -1.844 -1.794 0.844", "Al -1.530 -1.085 -0.748", "O -2.903 -0.512 -1.647", "O -0.496 -2.122 -1.743", "O -0.382 0.224 -0.294", "Al 1.310 0.105 0.527", "O 1.715 -1.507 -0.539", "Cl 2.328 1.410 -1.138", "Cl 3.283 -0.203 1.705", "F -0.508 3.452 1.047", "O -0.706 2.655 -1.392", "O 0.899 1.598 1.628", "O 0.451 -1.100 1.829", "H -2.149 -2.709 0.905", "H -3.589 -0.022 -1.175", "H 0.998 -1.832 2.152", "H -0.452 -1.481 1.565", "H 0.930 -1.844 -1.092", "H 2.463 -1.400 -1.147", "H -0.672 3.073 -0.483", "H 0.219 2.676 -1.693", "H 1.648 1.946 2.135", "H 0.269 2.425 1.359", "H -0.728 -3.053 -1.865", "H -0.553 1.100 -0.738"], "saddle 1": ["O -1.823 -0.144 -1.032", "Al -0.329 -0.944 -1.590", "O -0.269 -2.580 -2.247", "O 1.142 0.116 -1.713", "O 0.144 -1.386 0.196", "Al 0.249 -0.560 1.866", "O 0.702 0.671 3.098", "Cl -1.147 -1.950 3.008", "Cl 2.236 -1.786 2.230", "F 1.692 0.979 0.406", "O -0.241 3.015 2.312", "O -0.835 -0.406 -3.518", "O -1.137 0.631 1.283", "H -2.343 0.382 -1.653", "H 1.477 0.620 -0.592", "H 1.228 0.737 -2.449", "H -0.964 1.592 1.419", "H 1.558 0.515 3.516", "H 0.765 -2.131 0.219", "H 0.258 2.244 2.707", "H 0.405 3.479 1.758", "H -0.890 0.542 -3.723", "H -0.295 -0.799 -4.224", "H -1.504 0.458 0.348", "H -0.081 -3.295 -1.626"], "intermediate 1": ["O 0.749 -2.486 -2.379", "Al 0.919 -1.013 -1.453", "O 2.408 -0.915 -0.501", "O 0.642 0.367 -2.508", "O -0.319 -0.848 -0.149", "Al -0.368 -0.372 1.721", "O 0.463 1.321 1.180", "Cl -0.256 0.428 3.919", "Cl -1.092 -2.507 2.345", "F -2.020 0.243 1.481", "O -0.331 2.400 -1.048", "O -2.937 1.585 -0.624", "O 1.475 -1.032 1.878", "H 0.939 -3.322 -1.934", "H 0.153 1.777 0.324", "H -1.297 2.209 -0.998", "H 1.186 0.483 -3.297", "H 0.496 1.991 1.880", "H -1.233 -0.940 -0.459", "H -3.572 2.251 -0.322", "H 0.029 1.719 -1.678", "H -2.664 1.096 0.189", "H 3.167 -1.456 -0.756", "H 1.497 -1.945 2.208", "H 1.966 -1.032 0.982"], "saddle 2": ["O 0.750 0.239 -2.587", "Al 0.872 -0.782 -1.170", "O 1.976 -2.105 -1.433", "O 1.437 0.250 0.245", "O -0.709 -1.226 -0.531", "Al -0.859 -2.021 2.069", "O -0.116 -0.424 2.143", "Cl -1.141 -2.507 4.217", "Cl 0.443 -3.619 1.345", "F -2.446 -2.159 1.470", "O -0.645 2.473 -1.839", "O -2.261 0.959 -0.137", "O 1.426 2.841 -0.140", "H 1.529 0.356 -3.148", "H 1.964 -2.801 -0.761", "H 0.865 0.047 1.074", "H 1.470 1.254 0.132", "H 0.117 -0.109 3.028", "H -1.192 -1.943 -0.962", "H -0.150 1.710 -2.231", "H -1.289 2.032 -1.236", "H -1.723 0.130 -0.253", "H -2.117 1.210 0.788", "H 1.168 3.337 0.652", "H 0.630 2.856 -0.738"], "the products' complex": ["O 1.332 1.392 -1.381", "Al -0.423 1.645 -1.266", "O -0.938 1.627 0.442", "O -0.984 3.136 -1.988", "O -1.105 0.137 -1.891", "Al 0.963 -1.848 0.957", "O -0.725 -1.637 0.010", "Cl 1.433 -3.855 -0.148", "Cl 2.973 -1.817 2.191", "F 0.054 -2.593 2.262", "O 0.670 -0.037 1.694", "O -2.689 -0.286 1.298", "O 1.860 -0.979 -0.540", "H 1.925 2.071 -1.028", "H -2.147 0.501 1.034", "H -2.652 -0.304 2.266", "H -0.645 3.377 -2.860", "H -1.471 -1.328 0.586", "H -0.849 -0.135 -2.783", "H 1.476 0.418 1.983", "H -0.788 -1.032 -0.792", "H 1.989 -1.541 -1.319", "H 0.078 0.638 1.234", "H -1.002 2.478 0.898", "H 1.667 -0.026 -0.858"], "intermediate 2": ["O 1.567 -0.216 2.079", "Al 1.114 0.042 0.396", "O 2.217 1.100 -0.481", "O -0.419 1.083 0.418", "O 0.741 -1.460 -0.346", "Al -0.426 -2.208 -1.330", "O -1.195 1.518 -2.029", "Cl -2.208 -2.822 -0.192", "Cl 0.350 -3.981 -2.333", "F -1.031 -1.176 -2.571", "O -2.279 -0.153 1.780", "O 1.309 2.413 -2.641", "O -0.485 -1.056 3.608", "H 2.025 0.508 2.528", "H 3.125 0.792 -0.607", "H -1.181 0.665 0.939", "H -0.779 1.304 -0.507", "H -1.208 0.584 -2.325", "H -0.337 1.876 -2.372", "H -1.708 -0.494 2.518", "H -2.439 -0.937 1.222", "H 1.704 1.920 -1.869", "H 1.696 2.005 -3.430", "H 0.314 -0.742 3.101", "H -0.467 -0.564 4.443"], "saddle 3": ["O -2.708 -0.571 1.828", "Al -1.662 -0.367 0.432", "O -1.631 1.277 -0.218", "O -2.215 -1.415 -0.886", "O 0.035 -0.713 0.854", "Al 0.949 -0.488 2.316", "O 0.552 2.724 0.366", "Cl 2.849 -1.523 2.195", "Cl -0.160 -1.184 4.056", "F 1.286 1.174 2.577", "O 2.213 1.617 -1.450", "O -0.515 -1.345 -2.925", "O 1.373 -0.851 -1.171", "H -2.282 -0.681 2.689", "H -2.465 1.711 -0.438", "H -2.471 -2.318 -0.651", "H 0.842 2.303 1.198", "H 0.720 -1.046 -1.916", "H -0.291 2.243 0.140", "H 1.643 2.082 -0.775", "H 3.125 1.738 -1.144", "H -1.219 -1.430 -2.216", "H -0.451 -2.220 -3.337", "H 1.735 0.080 -1.323", "H 0.750 -0.800 -0.200"]}, "run_times": ["search by a learned potential (OrbMol-v2) plus a model of solvation (25 atoms): 827 s on 32 vCPUs (AMD EPYC).", "convergence of saddles, with the descents to their ends, by B3LYP-D4 in C-PCM water, in PySCF, 7 runs (25 atoms): 403 to 1,036 s each on 16 vCPUs (AMD EPYC, Intel Xeon).", "relaxation of the lowest candidates by B3LYP-D4 in C-PCM water, in PySCF, 7 runs (25 atoms): 224 to 747 s each on 16 vCPUs (AMD EPYC, Intel Xeon).", "search by a learned potential (OrbMol-v2) plus a model of solvation, 7 runs (10 to 25 atoms): 82 to 1,758 s each on 16 vCPUs (AMD EPYC, Intel Xeon).", "vibrations by B3LYP-D4 in C-PCM water, in PySCF, 9 runs (25 atoms): 375 to 873 s each on 32 vCPUs (AMD EPYC, Intel Xeon).", "def2-TZVPD single points in PySCF, in four functionals in SMD water, and in ωB97M-V also in C-PCM and a vacuum, 14 runs (25 atoms): 506 to 798 s each on 8 vCPUs (AMD EPYC, Intel Xeon).", "relaxation of the lowest candidates by B3LYP-D4 in C-PCM water, in PySCF, 2 runs (15 atoms): 186 to 209 s each on 8 vCPUs (AMD EPYC).", "vibrations by B3LYP-D4 in C-PCM water, in PySCF, 2 runs (15 atoms): 258 to 293 s each on 16 vCPUs (AMD EPYC).", "def2-TZVPD single points in PySCF, in four functionals in SMD water, and in ωB97M-V also in C-PCM and a vacuum, 6 runs (2 to 15 atoms): 11 to 371 s each on 4 vCPUs (AMD EPYC, Intel Xeon).", "relaxation of the lowest candidates by B3LYP-D4 in C-PCM water, in PySCF, 4 runs (2 to 10 atoms): 12 to 149 s each on 4 vCPUs (AMD EPYC, Intel Xeon).", "vibrations by B3LYP-D4 in C-PCM water, in PySCF, 4 runs (2 to 10 atoms): 7 to 184 s each on 4 vCPUs (AMD EPYC, Intel Xeon).", "search by a learned potential (OrbMol-v2) plus a model of solvation, 3 runs (2 to 10 atoms): 11 to 229 s each on 4 vCPUs (AMD EPYC)."]}